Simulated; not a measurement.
{"formula": "Ni2B", "space_group": "Fddd", "property": "electric field gradients and quadrupole couplings", "method": {"name": "r²SCAN", "program": "our DFT code", "known_error": "In our tests on 74 crystals, 83 quadrupole couplings of various elements lay typically 10% from the measured ones, and within 25% four times in five, though small ones can be far off."}, "notes": ["The gradients are for atoms at rest. Vzz is the tensor's principal value of largest size. A coupling is the size of eQVzz/h, for the isotope's tabulated quadrupole moment Q (Stone, IAEA, INDC(NDS)-0833, 2021). A site's number counts its element's sites in the structure's order."], "caution": "Some of these results are doubtful; see the notes after them.", "values": {"sites": {"Ni1": {"Vzz_1e21_V_per_m2": 3.9, "asymmetry": 0.3, "isotope": "61Ni", "quadrupole_coupling_size_MHz": 15.3, "highest_NQR_line_MHz": 7.75}, "Ni2": {"Vzz_1e21_V_per_m2": 3.85, "asymmetry": 0.12, "isotope": "61Ni", "quadrupole_coupling_size_MHz": 15.1, "highest_NQR_line_MHz": 7.56}, "B": {"Vzz_1e21_V_per_m2": 0.67, "asymmetry": 0.19, "Vzz_axis": "towards a neighbouring B", "isotope": "11B", "quadrupole_coupling_size_MHz": 0.661, "highest_NQR_line_MHz": 0.333}}}, "structure": {"origin_choice": 2, "cell": {"a": 4.061, "b": 7.22, "c": 13.979}, "sites": [["Ni", "16f", 0.125, 0.2893, 0.125], ["Ni", "16g", 0.125, 0.125, 0.541], ["B", "16g", 0.125, 0.125, 0.0009]], "relaxed_in": "r²SCAN", "starting_structure": "a calculated one from the Alexandria database"}, "ground_state": {"method": "r²SCAN", "program": "our DFT code", "energy_above_hull_meV_per_atom": 24, "magnetic_order": "none"}, "notes_on_the_results": {"notes": ["By Löwdin's projections, B's p orbital along the axis of Vzz holds 0.81 electrons, and the two across it 1.00 each on average. These counts move charge from anions to cations, so they compare only between sites with like neighbours, and to about 0.03 electron. In our tests an imbalance of under 0.2 electron followed the gradient poorly.", "The gradient at Ni1 and Ni2 is less sure than the known error says. In our repeats of gradients over 0.3 × 10²¹ V/m² that passed our other checks, our DFT code's and VASP's sizes differed by over a quarter at 17 of 48 sites of Ni and 12 of 44 of Ir, against 4% of all others.", "At Ni1 and Ni2, a coarser mesh of k-points may change the gradient by up to a quarter, or by 0.04 × 10²¹ V/m² where it is small.", "The remaining notes are on the crystal's structure and ground state.", "The crystal lies 24 meV per atom above another structure of this formula, a measured one (COD 1511265) in space group I4/mcm."]}, "run_times": {"this_property": ["Our DFT code, r²SCAN single point with electric field gradients, 2 runs (12 atoms): 13 s (1,029 k-points) and 23 s (2,187 k-points) on 16 vCPUs (AMD EPYC).", "Our DFT code, r²SCAN single point (12 atoms, 1,029 k-points): 16 s on 16 vCPUs (AMD EPYC).", "Together these used 14 vCPU-minutes."]}}